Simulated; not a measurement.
{"formula": "Pr5Ru19P12", "space_group": "P-62m", "property": "plasma frequency and Fermi velocity", "method": {"name": "r²SCAN", "program": "Our DFT code and BoltzTraP2 26.3.1", "known_error": "In our tests on 28 metals, its plasma frequencies missed the measured ones by 13% in the median and were mostly too high, most of all in the magnets Fe and FeSn, at 1.7 and 2.6 times the measured."}, "notes": ["BoltzTraP2 interpolated the bands from 120 irreducible k-points. The sums over the Fermi surface are at 300 K, without spin–orbit coupling. The plasma frequency is Drude's, unscreened. All electrons are taken to have one mean free path λ, which isn't calculated. Correlations that make electrons heavier are left out.", "The remaining notes are on the crystal's structure and ground state.", "Pr is calculated as trivalent, with its 4f electrons held in the core, so their moment and levels are left out. Its PAW file is pslibrary's, regenerated with an added f projector that was set by agreement with VASP."], "structure": {"cell": {"a": 12.581, "c": 4.013}, "sites": [["Pr", "2c", "1/3", "2/3", 0], ["Pr", "3g", 0.1843, 0, 0.5], ["Ru", "1a", 0, 0, 0], ["Ru", "3f", 0.5551, 0, 0], ["Ru", "3g", 0.7145, 0, 0.5], ["Ru", "6j", 0.1845, 0.8057, 0], ["Ru", "6k", 0.1238, 0.4917, 0.5], ["P", "3f", 0.3761, 0, 0], ["P", "3f", 0.8114, 0, 0], ["P", "6k", 0.1711, 0.6959, 0.5]], "relaxed_in": "r²SCAN", "starting_structure": "a calculated one from the Materials Project"}, "values": {"plasma_frequency_eV": 1.96, "rms_fermi_velocity_1e5_m_per_s": 2.28, "resistivity_times_mean_free_path_1e-16_ohm_m2": 31.0, "lowest_plasma_frequency_eV": 1.2, "highest_plasma_frequency_eV": 2.94, "resistivity_times_mean_free_path_along_best_axis_1e-16_ohm_m2": 14.2, "resistivity_times_mean_free_path_along_worst_axis_1e-16_ohm_m2": 76.2}, "ground_state": {"method": "r²SCAN", "program": "our DFT code", "energy_above_hull_meV_per_atom": 0, "magnetic_order_without_4f_moments": "none"}, "notes_on_the_results": {"notes": ["The plasma frequency is 1.20 eV in the ab plane and 2.94 along c, with a root mean square of 1.96. On their own k-mesh, these sums have 0.43 states per eV and atom at the Fermi level.", "The resistivity times λ is 76.2 × 10⁻¹⁶ Ω m² in the ab plane and 14.2 along c, with a harmonic mean of 31.0."]}, "run_times": {"this_property": ["Our DFT code, r²SCAN single point with band energies, 5 runs (36 atoms, 160 k-points): from 39 s (bands at 28 k-points) to 4.1 min (bands at 320 k-points) on 16 vCPUs (AMD EPYC), summing to 10 min.", "BoltzTraP2, band interpolation and Boltzmann transport, 3 runs (36 atoms, 17 bands): from 3 s (54 irreducible k-points) to 4 s (28 irreducible k-points) on 4 vCPUs (AMD EPYC), summing to 10 s.", "Together these used 2.7 vCPU-hours."]}}